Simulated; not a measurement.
{"formula": "La5GaBi2", "space_group": "Pbam", "property": "Bader charges", "method": {"name": "r²SCAN+rVV10, with Bader's analysis of the density", "program": "our DFT code", "known_error": "In our tests on over 100 crystals, our DFT code's and VASP's mean charges of an element differed by 0.01 e in the median, and by about 0.3 e at most, in perchlorates, where our DFT code's match a calculation with all the electrons."}, "notes": ["Sites are numbered by element in the order of the structure's list, and are given only where an element's atoms differ by 0.05 e or more.", "A Bader charge is not an oxidation state: in a salt it's usually smaller, and in an alloy it also counts how the atoms share the space.", "Our own script averages the atoms' charges, and gives any maximum of the density on a bond between two like atoms of a non-metal or metalloid to those atoms.", "Electrons between the atoms, as in an electride, count as an atom's unless the density has a maximum there.", "The values leave out spin–orbit coupling.", "The remaining notes are on the crystal's structure and ground state.", "r²SCAN+rVV10 can give a metal moments that are too large, or that the real one lacks, and can choose the wrong order."], "caution": "The crystal's structure or ground state is in some doubt; see the notes after the results.", "values": {"mean_charges_e": {"La": 1.08, "Ga": -1.89, "Bi": -1.76}, "charges_of_unlike_sites_e": {"La1": 0.81, "La2": 1.23, "La3": 1.07}, "mean_basin_volumes_Å3": {"La": 28.5, "Ga": 36.7, "Bi": 44.1}}, "structure": {"cell": {"a": 8.513, "b": 13.136, "c": 4.782}, "sites": [["La", "2a", 0, 0, 0], ["La", "4g", 0.1408, 0.2922, 0], ["La", "4h", 0.2039, 0.564, 0.5], ["Ga", "2c", 0, 0.5, 0], ["Bi", "4h", 0.0827, 0.8252, 0.5]], "relaxed_in": "r²SCAN+rVV10", "starting_structure": "a calculated one from the Alexandria database"}, "ground_state": {"method": "r²SCAN+rVV10", "program": "our DFT code", "energy_above_hull_meV_per_atom": 7, "magnetic_order": "ferromagnetic", "kind_of_order_is_decided_in_this_method": false}, "notes_on_the_results": {"notes": ["The remaining notes are on the crystal's structure and ground state.", "The magnetic order is undecided, since the lowest states are too close to rank with confidence."]}, "run_times": {"this_property": ["Our DFT code, r²SCAN+rVV10 single point with Bader charges (16 atoms, 180 k-points, spin-polarised): 2.5 min on 16 vCPUs (AMD EPYC)."]}}